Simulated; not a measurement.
{"material": "amorphous Ta₀.₉Ge₀.₁O₂.₄₅ on GaN", "family": "amorphous insulators on GaN and silicon carbide", "design": {"channel": "GaN", "host": "Ta", "guest": "Ge", "share": 0.1, "nitrogen": 0}, "what": "one periodic stack of amorphous Ta₀.₉Ge₀.₁O₂.₄₅ and GaN(0001), with two interfaces", "formula": "Ga120Ta28Ge3H18N120O85", "method": "Quenched from the melt with the learned potential PET-MAD, and partly relaxed in r²SCAN with the channel's inner planes held. The barriers use this stack's line-up, HSE06 edges for the channel, and dielectric-dependent PBE0 edges for the vibrating glass. The channel is two mirrored halves, whose backs are capped with hydrogen and face each other across a gap.", "check_against_measurements": {"summary": "Barriers for holes were compared with 18 photoemission values from three groups, mostly of simple oxides on GaN. A change of insulator within one group's values was 0.63 eV off, against 1.03 eV for predicting no change, but among the metal oxides alone it was hardly better than predicting no change. Barriers for electrons failed the same check (1.6 eV off, no better than no change), and oxynitrides, the interface's own dipole and the other properties are unchecked.", "properties": {"barrier for holes": {"bar": "missed, with an error in a change of 0.63 eV, where 0.5 was allowed and predicting no change gives 1.03", "least_change_taken_as_resolved": "0.65 eV"}}, "failed": {"barrier for electrons": "an error in a change of 1.63 eV, against a bar of 0.50 and 1.60 for predicting no change"}}, "known_limit": "Against 12 measured cases on GaN and SiC, ten of this method's conduction edges were within about 0.8 eV, as often high as low. MgO's was about 3 eV too low, and that of an oxide of Al and Ti 1.5 eV too high. So a change in the barrier for electrons between insulators was no better than predicting none.", "caveats": ["By our own rule, a cell is partly crystallised if its cations' strongest Bragg peak is over half a perfect crystal's. Glassy ones have 0.15 to 0.4 of it, and some lie between.", "The hybrid's gaps of these glasses can miss those of real films by about 2 eV either way. Silica's is 9.9 eV against a measured 8.9 (Afanas'ev and Stesmans, 2000), and MgO's barriers on GaN are 2.3 eV for holes and 0.1 for electrons, against a measured 1.2 and 2.8 (Supardan and colleagues, 2019)."], "against_photoemission": "This very pair wasn't compared. In the check's Ta₂O₅ on GaN, the insulator's conduction edge over the channel's valence edge is 0.78 eV above one group's measured value, and the barrier for holes is 0.44 eV above one group's measured value. This design may miss by another amount.", "quench_ps": 13.8, "partly_crystallised": false, "strongest_bragg_peak_of_the_cations": 0.258, "barriers_ev": {"electrons": 1.214, "holes": 1.401}, "r2scan_gap_at_one_k_point_ev": 2.25, "largest_force_left_ev_angstrom": 0.707, "structure_from_learned_potential": {"lattice_angstrom": [[9.567, 5.524, 0.0], [-9.567, 5.524, 0.0], [0.0, 0.0, 46.346]], "sites_fractional": [["Ga", 0.0015, 0.5055, 0.6042], ["Ga", 0.1732, 0.842, 0.6037], ["Ga", 0.0022, 0.0087, 0.6029], ["Ga", 0.1675, 0.3394, 0.604], ["Ga", 0.3346, 0.6737, 0.6057], ["Ga", 0.3349, 0.1743, 0.6063], ["Ga", 0.5027, 0.5134, 0.6089], ["Ga", 0.6703, 0.8405, 0.6039], ["Ga", 0.5031, 0.0129, 0.6062], ["Ga", 0.6746, 0.3421, 0.6078], ["Ga", 0.8403, 0.6755, 0.6047], ["Ga", 0.8355, 0.1709, 0.6039], ["N", 0.1687, 0.6727, 0.5912], ["N", 0.3374, 0.0097, 0.5908], ["N", 0.1704, 0.175, 0.5911], ["N", 0.3367, 0.5072, 0.5918], ["N", 0.5006, 0.8421, 0.5926], ["N", 0.5058, 0.3446, 0.5947], ["N", 0.6706, 0.6716, 0.592], ["N", 0.8353, 0.0054, 0.5901], ["N", 0.6708, 0.1753, 0.5917], ["N", 0.8365, 0.5076, 0.5913], ["N", 0.0054, 0.8421, 0.5903], ["N", 0.0005, 0.3382, 0.5906], ["Ga", 0.167, 0.6673, 0.5492], ["Ga", 0.3342, 0.0016, 0.5493], ["Ga", 0.1678, 0.1678, 0.5492], ["Ga", 0.3347, 0.5012, 0.5498], ["Ga", 0.4995, 0.8347, 0.5499], ["Ga", 0.5015, 0.3356, 0.5511], ["Ga", 0.6667, 0.6664, 0.5498], ["Ga", 0.8335, 0.0006, 0.5486], ["Ga", 0.6669, 0.168, 0.5497], ["Ga", 0.8333, 0.5005, 0.5495], ["Ga", 0.0006, 0.834, 0.5489], ["Ga", 1.0, 0.3337, 0.5489], ["N", 0.0, 0.5, 0.5355], ["N", 0.1667, 0.8333, 0.5355], ["N", 0.0, 0.0, 0.5355], ["N", 0.1667, 0.3333, 0.5355], ["N", 0.3333, 0.6667, 0.5355], ["N", 0.3333, 0.1667, 0.5355], ["N", 0.5, 0.5, 0.5355], ["N", 0.6667, 0.8333, 0.5355], ["N", 0.5, 0.0, 0.5355], ["N", 0.6667, 0.3333, 0.5355], ["N", 0.8333, 0.6667, 0.5355], ["N", 0.8333, 0.1667, 0.5355], ["Ga", 0.0, 0.5, 0.4933], ["Ga", 0.1667, 0.8333, 0.4933], ["Ga", 0.0, 0.0, 0.4933], ["Ga", 0.1667, 0.3333, 0.4933], ["Ga", 0.3333, 0.6667, 0.4933], ["Ga", 0.3333, 0.1667, 0.4933], ["Ga", 0.5, 0.5, 0.4933], ["Ga", 0.6667, 0.8333, 0.4933], ["Ga", 0.5, 0.0, 0.4933], ["Ga", 0.6667, 0.3333, 0.4933], ["Ga", 0.8333, 0.6667, 0.4933], ["Ga", 0.8333, 0.1667, 0.4933], ["N", 0.1667, 0.6667, 0.4795], ["N", 0.3333, 1.0, 0.4795], ["N", 0.1667, 0.1667, 0.4795], ["N", 0.3333, 0.5, 0.4795], ["N", 0.5, 0.8333, 0.4795], ["N", 0.5, 0.3333, 0.4795], ["N", 0.6667, 0.6667, 0.4795], ["N", 0.8333, 1.0, 0.4795], ["N", 0.6667, 0.1667, 0.4795], ["N", 0.8333, 0.5, 0.4795], ["N", 0.0, 0.8333, 0.4795], ["N", 1.0, 0.3333, 0.4795], ["Ga", 0.1667, 0.6667, 0.4373], ["Ga", 0.3333, 1.0, 0.4373], ["Ga", 0.1667, 0.1667, 0.4373], ["Ga", 0.3333, 0.5, 0.4373], ["Ga", 0.5, 0.8333, 0.4373], ["Ga", 0.5, 0.3333, 0.4373], ["Ga", 0.6667, 0.6667, 0.4373], ["Ga", 0.8333, 1.0, 0.4373], ["Ga", 0.6667, 0.1667, 0.4373], ["Ga", 0.8333, 0.5, 0.4373], ["Ga", 0.0, 0.8333, 0.4373], ["Ga", 1.0, 0.3333, 0.4373], ["N", 0.0, 0.5, 0.4235], ["N", 0.1667, 0.8333, 0.4235], ["N", 0.0, 0.0, 0.4235], ["N", 0.1667, 0.3333, 0.4235], ["N", 0.3333, 0.6667, 0.4235], ["N", 0.3333, 0.1667, 0.4235], ["N", 0.5, 0.5, 0.4235], ["N", 0.6667, 0.8333, 0.4235], ["N", 0.5, 0.0, 0.4235], ["N", 0.6667, 0.3333, 0.4235], ["N", 0.8333, 0.6667, 0.4235], ["N", 0.8333, 0.1667, 0.4235], ["Ga", 0.0, 0.5, 0.3812], ["Ga", 0.1667, 0.8333, 0.3812], ["Ga", 0.0, 0.0, 0.3812], ["Ga", 0.1667, 0.3333, 0.3812], ["Ga", 0.3333, 0.6667, 0.3812], ["Ga", 0.3333, 0.1667, 0.3812], ["Ga", 0.5, 0.5, 0.3812], ["Ga", 0.6667, 0.8333, 0.3812], ["Ga", 0.5, 0.0, 0.3812], ["Ga", 0.6667, 0.3333, 0.3812], ["Ga", 0.8333, 0.6667, 0.3812], ["Ga", 0.8333, 0.1667, 0.3812], ["N", 0.1667, 0.6667, 0.3674], ["N", 0.3333, 1.0, 0.3674], ["N", 0.1667, 0.1667, 0.3674], ["N", 0.3333, 0.5, 0.3674], ["N", 0.5, 0.8333, 0.3674], ["N", 0.5, 0.3333, 0.3674], ["N", 0.6667, 0.6667, 0.3674], ["N", 0.8333, 1.0, 0.3674], ["N", 0.6667, 0.1667, 0.3674], ["N", 0.8333, 0.5, 0.3674], ["N", 0.0, 0.8333, 0.3674], ["N", 1.0, 0.3333, 0.3674], ["H", 0.3333, 1.0, 0.3454], ["H", 0.1667, 0.1667, 0.3454], ["H", 0.3333, 0.5, 0.3454], ["H", 0.5, 0.8333, 0.3454], ["H", 0.6667, 0.6667, 0.3454], ["H", 0.6667, 0.1667, 0.3454], ["H", 0.8333, 0.5, 0.3454], ["H", 0.0, 0.8333, 0.3454], ["H", 1.0, 0.3333, 0.3454], ["Ga", 0.0029, 0.5039, 0.0015], ["Ga", 0.1717, 0.8336, 0.0001], ["Ga", 0.0024, 0.0036, 0.9997], ["Ga", 0.1704, 0.3346, 0.0035], ["Ga", 0.3344, 0.6674, 0.002], ["Ga", 0.3345, 0.1648, 0.9996], ["Ga", 0.5059, 0.5041, 0.0025], ["Ga", 0.6734, 0.835, 0.0009], ["Ga", 0.5041, 0.0017, 0.9994], ["Ga", 0.6684, 0.3346, 0.9962], ["Ga", 0.836, 0.6666, 0.0015], ["Ga", 0.8402, 0.1735, 0.0005], ["N", 0.1699, 0.6699, 0.0152], ["N", 0.3364, 0.9995, 0.0143], ["N", 0.1697, 0.1666, 0.0144], ["N", 0.3368, 0.5018, 0.0155], ["N", 0.5045, 0.8346, 0.0131], ["N", 0.5027, 0.3328, 0.0127], ["N", 0.6713, 0.6689, 0.0156], ["N", 0.8377, 0.0055, 0.0142], ["N", 0.6709, 0.1707, 0.0124], ["N", 0.8316, 0.4969, 0.0137], ["N", 0.0055, 0.8374, 0.0127], ["N", 0.0057, 0.3396, 0.0151], ["Ga", 0.167, 0.6674, 0.0566], ["Ga", 0.3337, 0.9997, 0.0559], ["Ga", 0.1673, 0.166, 0.0563], ["Ga", 0.3339, 0.5004, 0.057], ["Ga", 0.501, 0.834, 0.0557], ["Ga", 0.5008, 0.3326, 0.0553], ["Ga", 0.6673, 0.6672, 0.0568], ["Ga", 0.8342, 0.001, 0.056], ["Ga", 0.6672, 0.1679, 0.0551], ["Ga", 0.832, 0.4985, 0.0557], ["Ga", 0.0013, 0.8343, 0.0556], ["Ga", 0.0005, 0.3343, 0.0567], ["N", 0.0, 0.5, 0.0698], ["N", 0.1667, 0.8333, 0.0698], ["N", 0.0, 0.0, 0.0698], ["N", 0.1667, 0.3333, 0.0698], ["N", 0.3333, 0.6667, 0.0698], ["N", 0.3333, 0.1667, 0.0698], ["N", 0.5, 0.5, 0.0698], ["N", 0.6667, 0.8333, 0.0698], ["N", 0.5, 0.0, 0.0698], ["N", 0.6667, 0.3333, 0.0698], ["N", 0.8333, 0.6667, 0.0698], ["N", 0.8333, 0.1667, 0.0698], ["Ga", 0.0, 0.5, 0.1121], ["Ga", 0.1667, 0.8333, 0.1121], ["Ga", 0.0, 0.0, 0.1121], ["Ga", 0.1667, 0.3333, 0.1121], ["Ga", 0.3333, 0.6667, 0.1121], ["Ga", 0.3333, 0.1667, 0.1121], ["Ga", 0.5, 0.5, 0.1121], ["Ga", 0.6667, 0.8333, 0.1121], ["Ga", 0.5, 0.0, 0.1121], ["Ga", 0.6667, 0.3333, 0.1121], ["Ga", 0.8333, 0.6667, 0.1121], ["Ga", 0.8333, 0.1667, 0.1121], ["N", 0.1667, 0.6667, 0.1259], ["N", 0.3333, 1.0, 0.1259], ["N", 0.1667, 0.1667, 0.1259], ["N", 0.3333, 0.5, 0.1259], ["N", 0.5, 0.8333, 0.1259], ["N", 0.5, 0.3333, 0.1259], ["N", 0.6667, 0.6667, 0.1259], ["N", 0.8333, 1.0, 0.1259], ["N", 0.6667, 0.1667, 0.1259], ["N", 0.8333, 0.5, 0.1259], ["N", 0.0, 0.8333, 0.1259], ["N", 1.0, 0.3333, 0.1259], ["Ga", 0.1667, 0.6667, 0.1681], ["Ga", 0.3333, 1.0, 0.1681], ["Ga", 0.1667, 0.1667, 0.1681], ["Ga", 0.3333, 0.5, 0.1681], ["Ga", 0.5, 0.8333, 0.1681], ["Ga", 0.5, 0.3333, 0.1681], ["Ga", 0.6667, 0.6667, 0.1681], ["Ga", 0.8333, 1.0, 0.1681], ["Ga", 0.6667, 0.1667, 0.1681], ["Ga", 0.8333, 0.5, 0.1681], ["Ga", 0.0, 0.8333, 0.1681], ["Ga", 1.0, 0.3333, 0.1681], ["N", 0.0, 0.5, 0.1819], ["N", 0.1667, 0.8333, 0.1819], ["N", 0.0, 0.0, 0.1819], ["N", 0.1667, 0.3333, 0.1819], ["N", 0.3333, 0.6667, 0.1819], ["N", 0.3333, 0.1667, 0.1819], ["N", 0.5, 0.5, 0.1819], ["N", 0.6667, 0.8333, 0.1819], ["N", 0.5, 0.0, 0.1819], ["N", 0.6667, 0.3333, 0.1819], ["N", 0.8333, 0.6667, 0.1819], ["N", 0.8333, 0.1667, 0.1819], ["Ga", 0.0, 0.5, 0.2242], ["Ga", 0.1667, 0.8333, 0.2242], ["Ga", 0.0, 0.0, 0.2242], ["Ga", 0.1667, 0.3333, 0.2242], ["Ga", 0.3333, 0.6667, 0.2242], ["Ga", 0.3333, 0.1667, 0.2242], ["Ga", 0.5, 0.5, 0.2242], ["Ga", 0.6667, 0.8333, 0.2242], ["Ga", 0.5, 0.0, 0.2242], ["Ga", 0.6667, 0.3333, 0.2242], ["Ga", 0.8333, 0.6667, 0.2242], ["Ga", 0.8333, 0.1667, 0.2242], ["N", 0.1667, 0.6667, 0.238], ["N", 0.3333, 1.0, 0.238], ["N", 0.1667, 0.1667, 0.238], ["N", 0.3333, 0.5, 0.238], ["N", 0.5, 0.8333, 0.238], ["N", 0.5, 0.3333, 0.238], ["N", 0.6667, 0.6667, 0.238], ["N", 0.8333, 1.0, 0.238], ["N", 0.6667, 0.1667, 0.238], ["N", 0.8333, 0.5, 0.238], ["N", 0.0, 0.8333, 0.238], ["N", 1.0, 0.3333, 0.238], ["H", 0.3333, 1.0, 0.26], ["H", 0.1667, 0.1667, 0.26], ["H", 0.3333, 0.5, 0.26], ["H", 0.5, 0.8333, 0.26], ["H", 0.6667, 0.6667, 0.26], ["H", 0.6667, 0.1667, 0.26], ["H", 0.8333, 0.5, 0.26], ["H", 0.0, 0.8333, 0.26], ["H", 1.0, 0.3333, 0.26], ["Ta", 0.3446, 0.6325, 0.788], ["O", 0.727, 0.1009, 0.8529], ["O", 0.6742, 0.5453, 0.9175], ["O", 0.0024, 0.0049, 0.6432], ["Ta", 0.7325, 0.7833, 0.7838], ["Ta", 0.1791, 0.4256, 0.8869], ["O", 0.946, 0.6953, 0.8534], ["O", 0.4949, 0.0056, 0.9601], ["O", 0.9494, 0.8342, 0.6991], ["O", 0.4421, 0.7275, 0.6984], ["O", 0.3568, 0.2205, 0.8452], ["O", 0.1362, 0.2494, 0.906], ["O", 0.5042, 0.0675, 0.644], ["O", 0.478, 0.3153, 0.7788], ["Ge", 0.3387, 0.4974, 0.9501], ["O", 0.3425, 0.5486, 0.8644], ["O", 0.1997, 0.9916, 0.6918], ["O", 0.609, 0.211, 0.7434], ["O", 0.0494, 0.4811, 0.6939], ["Ta", 0.0118, 0.1844, 0.9396], ["O", 0.1087, 0.4662, 0.921], ["O", 0.8394, 0.389, 0.9028], ["O", 0.442, 0.019, 0.85], ["O", 0.3563, 0.5014, 0.9131], ["O", 0.2587, 0.8789, 0.7398], ["O", 0.5234, 0.482, 0.8325], ["O", 0.6193, 0.1022, 0.8006], ["Ta", 0.0288, 0.8711, 0.6605], ["O", 0.5007, 0.5699, 0.6471], ["Ta", 0.7013, 0.1353, 0.7648], ["Ta", 0.6697, 0.3771, 0.9164], ["O", 0.014, 0.5016, 0.6442], ["O", 0.7318, 0.3738, 0.646], ["O", 0.8959, 0.2207, 0.9625], ["O", 0.1557, 0.9695, 0.871], ["O", 0.5646, 0.9507, 0.7481], ["Ta", 0.7081, 0.5862, 0.8417], ["O", 0.1081, 0.5416, 0.869], ["O", 0.9057, 0.8465, 0.9116], ["O", 0.7436, 0.7392, 0.8629], ["O", 0.5328, 0.6715, 0.782], ["O", 0.8285, 0.6711, 0.9626], ["O", 0.9353, 0.9961, 0.856], ["Ta", 0.8661, 0.43, 0.6755], ["Ge", 0.8036, 0.6696, 0.7201], ["O", 0.7154, 0.8394, 0.9628], ["O", 0.3265, 0.1746, 0.6457], ["Ge", 0.3487, 0.0036, 0.9459], ["O", 0.4989, 0.5291, 0.9633], ["O", 0.7254, 0.4645, 0.8674], ["O", 0.8421, 0.1552, 0.6432], ["O", 0.2624, 0.4407, 0.6974], ["O", 0.1932, 0.1739, 0.7984], ["O", 0.1399, 0.5512, 0.7966], ["Ta", 0.1393, 0.6503, 0.9343], ["O", 0.8436, 0.5539, 0.6972], ["Ta", 0.58, 0.7248, 0.6727], ["Ta", 0.9634, 0.8569, 0.8733], ["Ta", 0.4111, 0.8419, 0.7251], ["O", 0.8448, 0.3357, 0.7733], ["O", 0.1116, 0.3043, 0.7531], ["O", 0.6812, 0.6678, 0.6938], ["O", 0.4026, 0.795, 0.8106], ["O", 0.2054, 0.8311, 0.9587], ["O", 0.0126, 0.0439, 0.96], ["O", 0.9825, 0.2297, 0.8071], ["O", 0.1834, 0.8691, 0.6436], ["O", 0.3193, 0.732, 0.9103], ["O", 0.3186, 0.1308, 0.9607], ["Ta", 0.4479, 0.7024, 0.8906], ["Ta", 0.5645, 0.9489, 0.8289], ["O", 0.3298, 0.9912, 0.9091], ["O", 0.6749, 0.85, 0.6429], ["Ta", 0.9719, 0.3922, 0.8032], ["Ta", 0.8825, 0.1202, 0.8703], ["O", 0.0938, 0.0521, 0.7451], ["O", 0.6814, 0.898, 0.8098], ["Ta", 0.5287, 0.3215, 0.7361], ["O", 0.7071, 0.9395, 0.6931], ["O", 0.7705, 0.6563, 0.8032], ["Ta", 0.3735, 0.3237, 0.8096], ["O", 0.3379, 0.2756, 0.7299], ["O", 0.861, 0.0955, 0.9101], ["O", 0.923, 0.9403, 0.793], ["O", 0.1528, 0.353, 0.6434], ["O", 0.0157, 0.5542, 0.9635], ["O", 0.5975, 0.7396, 0.9136], ["O", 0.3106, 0.4499, 0.801], ["Ta", 0.022, 0.1199, 0.7789], ["O", 0.51, 0.2437, 0.8969], ["O", 0.4226, 0.9612, 0.696], ["Ta", 0.1844, 0.5021, 0.6659], ["Ta", 0.3639, 0.0941, 0.8728], ["O", 0.6614, 0.3353, 0.9555], ["Ta", 0.837, 0.1117, 0.6813], ["Ta", 0.3983, 0.0952, 0.6718], ["O", 0.8884, 0.7093, 0.6437], ["Ta", 0.108, 0.9017, 0.7289], ["O", 0.6638, 0.5042, 0.737], ["O", 0.8452, 0.0937, 0.7591], ["O", 0.537, 0.8438, 0.8638], ["O", 0.507, 0.2509, 0.696], ["O", 0.3076, 0.6638, 0.6456], ["O", 0.3, 0.6268, 0.9625], ["Ta", 0.1772, 0.2788, 0.7191], ["O", 0.7961, 0.2485, 0.695], ["O", 0.9655, 0.7285, 0.7428], ["O", 0.8936, 0.4329, 0.8344], ["O", 0.319, 0.6735, 0.7508], ["Ta", 0.9359, 0.529, 0.8729], ["O", 0.7638, 0.779, 0.7452], ["O", 0.0289, 0.294, 0.8613], ["Ta", 0.7455, 0.7323, 0.9358], ["O", 0.1912, 0.3364, 0.9625], ["O", 0.0234, 0.6655, 0.9064], ["O", 0.0171, 0.1589, 0.6964]]}, "structure_after_r2scan": {"lattice_angstrom": [[9.567, 5.524, 0.0], [-9.567, 5.524, 0.0], [0.0, 0.0, 46.346]], "sites_fractional": [["Ga", 0.0004, 0.4994, 0.6047], ["Ga", 0.1709, 0.8376, 0.6041], ["Ga", 0.9998, 0.003, 0.603], ["Ga", 0.1668, 0.3389, 0.6061], ["Ga", 0.3346, 0.6685, 0.6058], ["Ga", 0.3322, 0.1681, 0.6066], ["Ga", 0.4998, 0.506, 0.6075], ["Ga", 0.6687, 0.8348, 0.6039], ["Ga", 0.5004, 0.0045, 0.6059], ["Ga", 0.6734, 0.3371, 0.6067], ["Ga", 0.8378, 0.6676, 0.6041], ["Ga", 0.832, 0.1646, 0.6037], ["N", 0.1681, 0.6686, 0.5919], ["N", 0.3351, 0.0043, 0.5909], ["N", 0.168, 0.1724, 0.5923], ["N", 0.3344, 0.5027, 0.5914], ["N", 0.5, 0.8367, 0.592], ["N", 0.503, 0.3377, 0.5944], ["N", 0.6694, 0.6664, 0.5918], ["N", 0.8333, 0.9998, 0.59], ["N", 0.6668, 0.1688, 0.5916], ["N", 0.8364, 0.5017, 0.5908], ["N", 0.0035, 0.8368, 0.5905], ["N", 0.9986, 0.3321, 0.5911], ["Ga", 0.1671, 0.6669, 0.5496], ["Ga", 0.3338, 0.0009, 0.5493], ["Ga", 0.1675, 0.1682, 0.5498], ["Ga", 0.3336, 0.5004, 0.5497], ["Ga", 0.4994, 0.834, 0.5497], ["Ga", 0.5007, 0.3344, 0.5508], ["Ga", 0.6667, 0.666, 0.5496], ["Ga", 0.8331, 0.9999, 0.5486], ["Ga", 0.6663, 0.167, 0.5496], ["Ga", 0.8336, 0.4999, 0.5492], ["Ga", 0.0005, 0.8335, 0.5489], ["Ga", 0.0001, 0.3331, 0.5493], ["N", 0.0, 0.5, 0.5355], ["N", 0.1667, 0.8333, 0.5355], ["N", 0.0, 0.0, 0.5355], ["N", 0.1667, 0.3333, 0.5355], ["N", 0.3333, 0.6667, 0.5355], ["N", 0.3333, 0.1667, 0.5355], ["N", 0.5, 0.5, 0.5355], ["N", 0.6667, 0.8333, 0.5355], ["N", 0.5, 0.0, 0.5355], ["N", 0.6667, 0.3333, 0.5355], ["N", 0.8333, 0.6667, 0.5355], ["N", 0.8333, 0.1667, 0.5355], ["Ga", 0.0, 0.5, 0.4933], ["Ga", 0.1667, 0.8333, 0.4933], ["Ga", 0.0, 0.0, 0.4933], ["Ga", 0.1667, 0.3333, 0.4933], ["Ga", 0.3333, 0.6667, 0.4933], ["Ga", 0.3333, 0.1667, 0.4933], ["Ga", 0.5, 0.5, 0.4933], ["Ga", 0.6667, 0.8333, 0.4933], ["Ga", 0.5, 0.0, 0.4933], ["Ga", 0.6667, 0.3333, 0.4933], ["Ga", 0.8333, 0.6667, 0.4933], ["Ga", 0.8333, 0.1667, 0.4933], ["N", 0.1667, 0.6667, 0.4795], ["N", 0.3333, 1.0, 0.4795], ["N", 0.1667, 0.1667, 0.4795], ["N", 0.3333, 0.5, 0.4795], ["N", 0.5, 0.8333, 0.4795], ["N", 0.5, 0.3333, 0.4795], ["N", 0.6667, 0.6667, 0.4795], ["N", 0.8333, 1.0, 0.4795], ["N", 0.6667, 0.1667, 0.4795], ["N", 0.8333, 0.5, 0.4795], ["N", 0.0, 0.8333, 0.4795], ["N", 1.0, 0.3333, 0.4795], ["Ga", 0.1667, 0.6667, 0.4373], ["Ga", 0.3333, 1.0, 0.4373], ["Ga", 0.1667, 0.1667, 0.4373], ["Ga", 0.3333, 0.5, 0.4373], ["Ga", 0.5, 0.8333, 0.4373], ["Ga", 0.5, 0.3333, 0.4373], ["Ga", 0.6667, 0.6667, 0.4373], ["Ga", 0.8333, 1.0, 0.4373], ["Ga", 0.6667, 0.1667, 0.4373], ["Ga", 0.8333, 0.5, 0.4373], ["Ga", 0.0, 0.8333, 0.4373], ["Ga", 1.0, 0.3333, 0.4373], ["N", 0.0, 0.5, 0.4235], ["N", 0.1667, 0.8333, 0.4235], ["N", 0.0, 0.0, 0.4235], ["N", 0.1667, 0.3333, 0.4235], ["N", 0.3333, 0.6667, 0.4235], ["N", 0.3333, 0.1667, 0.4235], ["N", 0.5, 0.5, 0.4235], ["N", 0.6667, 0.8333, 0.4235], ["N", 0.5, 0.0, 0.4235], ["N", 0.6667, 0.3333, 0.4235], ["N", 0.8333, 0.6667, 0.4235], ["N", 0.8333, 0.1667, 0.4235], ["Ga", 0.0, 0.5, 0.3812], ["Ga", 0.1667, 0.8333, 0.3812], ["Ga", 0.0, 0.0, 0.3812], ["Ga", 0.1667, 0.3333, 0.3812], ["Ga", 0.3333, 0.6667, 0.3812], ["Ga", 0.3333, 0.1667, 0.3812], ["Ga", 0.5, 0.5, 0.3812], ["Ga", 0.6667, 0.8333, 0.3812], ["Ga", 0.5, 0.0, 0.3812], ["Ga", 0.6667, 0.3333, 0.3812], ["Ga", 0.8333, 0.6667, 0.3812], ["Ga", 0.8333, 0.1667, 0.3812], ["N", 0.1667, 0.6667, 0.3674], ["N", 0.3333, 1.0, 0.3674], ["N", 0.1667, 0.1667, 0.3674], ["N", 0.3333, 0.5, 0.3674], ["N", 0.5, 0.8333, 0.3674], ["N", 0.5, 0.3333, 0.3674], ["N", 0.6667, 0.6667, 0.3674], ["N", 0.8333, 1.0, 0.3674], ["N", 0.6667, 0.1667, 0.3674], ["N", 0.8333, 0.5, 0.3674], ["N", 0.0, 0.8333, 0.3674], ["N", 1.0, 0.3333, 0.3674], ["H", 0.3333, 1.0, 0.3454], ["H", 0.1667, 0.1667, 0.3454], ["H", 0.3333, 0.5, 0.3454], ["H", 0.5, 0.8333, 0.3454], ["H", 0.6667, 0.6667, 0.3454], ["H", 0.6667, 0.1667, 0.3454], ["H", 0.8333, 0.5, 0.3454], ["H", 0.0, 0.8333, 0.3454], ["H", 1.0, 0.3333, 0.3454], ["Ga", 0.9977, 0.4988, 0.001], ["Ga", 0.1658, 0.8277, 0.0], ["Ga", 0.9973, 0.002, 0.9978], ["Ga", 0.1662, 0.3301, 0.0022], ["Ga", 0.3289, 0.6628, 0.0007], ["Ga", 0.3292, 0.1587, 0.9987], ["Ga", 0.5004, 0.5009, 0.0025], ["Ga", 0.6688, 0.8324, 0.0022], ["Ga", 0.4998, 0.9977, 0.9995], ["Ga", 0.6626, 0.3303, 0.9968], ["Ga", 0.8301, 0.6612, 0.0018], ["Ga", 0.8352, 0.1702, 0.9999], ["N", 0.1653, 0.6647, 0.0148], ["N", 0.3316, 0.9948, 0.0142], ["N", 0.1654, 0.1626, 0.0136], ["N", 0.3313, 0.4981, 0.0149], ["N", 0.4981, 0.8295, 0.0132], ["N", 0.4963, 0.3289, 0.0124], ["N", 0.666, 0.6645, 0.0161], ["N", 0.8351, 0.0039, 0.014], ["N", 0.6662, 0.1666, 0.0125], ["N", 0.828, 0.4925, 0.014], ["N", 0.0, 0.8345, 0.0118], ["N", 0.0022, 0.3352, 0.0144], ["Ga", 0.1666, 0.6667, 0.0564], ["Ga", 0.3332, 0.9994, 0.0558], ["Ga", 0.1667, 0.1654, 0.0558], ["Ga", 0.333, 0.5, 0.0566], ["Ga", 0.4996, 0.8331, 0.0558], ["Ga", 0.4999, 0.3321, 0.0552], ["Ga", 0.6667, 0.6664, 0.0571], ["Ga", 0.8345, 0.0013, 0.0559], ["Ga", 0.6667, 0.1672, 0.0552], ["Ga", 0.8317, 0.4979, 0.0559], ["Ga", 0.0005, 0.8344, 0.0552], ["Ga", 0.0002, 0.3338, 0.0563], ["N", 0.0, 0.5, 0.0698], ["N", 0.1667, 0.8333, 0.0698], ["N", 0.0, 0.0, 0.0698], ["N", 0.1667, 0.3333, 0.0698], ["N", 0.3333, 0.6667, 0.0698], ["N", 0.3333, 0.1667, 0.0698], ["N", 0.5, 0.5, 0.0698], ["N", 0.6667, 0.8333, 0.0698], ["N", 0.5, 0.0, 0.0698], ["N", 0.6667, 0.3333, 0.0698], ["N", 0.8333, 0.6667, 0.0698], ["N", 0.8333, 0.1667, 0.0698], ["Ga", 0.0, 0.5, 0.1121], ["Ga", 0.1667, 0.8333, 0.1121], ["Ga", 0.0, 0.0, 0.1121], ["Ga", 0.1667, 0.3333, 0.1121], ["Ga", 0.3333, 0.6667, 0.1121], ["Ga", 0.3333, 0.1667, 0.1121], ["Ga", 0.5, 0.5, 0.1121], ["Ga", 0.6667, 0.8333, 0.1121], ["Ga", 0.5, 0.0, 0.1121], ["Ga", 0.6667, 0.3333, 0.1121], ["Ga", 0.8333, 0.6667, 0.1121], ["Ga", 0.8333, 0.1667, 0.1121], ["N", 0.1667, 0.6667, 0.1259], ["N", 0.3333, 1.0, 0.1259], ["N", 0.1667, 0.1667, 0.1259], ["N", 0.3333, 0.5, 0.1259], ["N", 0.5, 0.8333, 0.1259], ["N", 0.5, 0.3333, 0.1259], ["N", 0.6667, 0.6667, 0.1259], ["N", 0.8333, 1.0, 0.1259], ["N", 0.6667, 0.1667, 0.1259], ["N", 0.8333, 0.5, 0.1259], ["N", 0.0, 0.8333, 0.1259], ["N", 1.0, 0.3333, 0.1259], ["Ga", 0.1667, 0.6667, 0.1681], ["Ga", 0.3333, 1.0, 0.1681], ["Ga", 0.1667, 0.1667, 0.1681], ["Ga", 0.3333, 0.5, 0.1681], ["Ga", 0.5, 0.8333, 0.1681], ["Ga", 0.5, 0.3333, 0.1681], ["Ga", 0.6667, 0.6667, 0.1681], ["Ga", 0.8333, 1.0, 0.1681], ["Ga", 0.6667, 0.1667, 0.1681], ["Ga", 0.8333, 0.5, 0.1681], ["Ga", 0.0, 0.8333, 0.1681], ["Ga", 1.0, 0.3333, 0.1681], ["N", 0.0, 0.5, 0.1819], ["N", 0.1667, 0.8333, 0.1819], ["N", 0.0, 0.0, 0.1819], ["N", 0.1667, 0.3333, 0.1819], ["N", 0.3333, 0.6667, 0.1819], ["N", 0.3333, 0.1667, 0.1819], ["N", 0.5, 0.5, 0.1819], ["N", 0.6667, 0.8333, 0.1819], ["N", 0.5, 0.0, 0.1819], ["N", 0.6667, 0.3333, 0.1819], ["N", 0.8333, 0.6667, 0.1819], ["N", 0.8333, 0.1667, 0.1819], ["Ga", 0.0, 0.5, 0.2242], ["Ga", 0.1667, 0.8333, 0.2242], ["Ga", 0.0, 0.0, 0.2242], ["Ga", 0.1667, 0.3333, 0.2242], ["Ga", 0.3333, 0.6667, 0.2242], ["Ga", 0.3333, 0.1667, 0.2242], ["Ga", 0.5, 0.5, 0.2242], ["Ga", 0.6667, 0.8333, 0.2242], ["Ga", 0.5, 0.0, 0.2242], ["Ga", 0.6667, 0.3333, 0.2242], ["Ga", 0.8333, 0.6667, 0.2242], ["Ga", 0.8333, 0.1667, 0.2242], ["N", 0.1667, 0.6667, 0.238], ["N", 0.3333, 1.0, 0.238], ["N", 0.1667, 0.1667, 0.238], ["N", 0.3333, 0.5, 0.238], ["N", 0.5, 0.8333, 0.238], ["N", 0.5, 0.3333, 0.238], ["N", 0.6667, 0.6667, 0.238], ["N", 0.8333, 1.0, 0.238], ["N", 0.6667, 0.1667, 0.238], ["N", 0.8333, 0.5, 0.238], ["N", 0.0, 0.8333, 0.238], ["N", 1.0, 0.3333, 0.238], ["H", 0.3333, 1.0, 0.26], ["H", 0.1667, 0.1667, 0.26], ["H", 0.3333, 0.5, 0.26], ["H", 0.5, 0.8333, 0.26], ["H", 0.6667, 0.6667, 0.26], ["H", 0.6667, 0.1667, 0.26], ["H", 0.8333, 0.5, 0.26], ["H", 0.0, 0.8333, 0.26], ["H", 1.0, 0.3333, 0.26], ["Ta", 0.2927, 0.573, 0.7928], ["O", 0.7064, 0.0759, 0.8492], ["O", 0.6302, 0.5099, 0.9193], ["O", 0.9833, 0.9793, 0.6429], ["Ta", 0.6791, 0.7314, 0.786], ["Ta", 0.1566, 0.4098, 0.8849], ["O", 0.8786, 0.6569, 0.857], ["O", 0.4846, 0.9903, 0.9602], ["O", 0.9055, 0.793, 0.6979], ["O", 0.364, 0.6509, 0.6982], ["O", 0.2978, 0.1594, 0.8459], ["O", 0.111, 0.2294, 0.9014], ["O", 0.4847, 0.0264, 0.645], ["O", 0.4189, 0.2427, 0.7763], ["Ge", 0.3285, 0.4899, 0.9476], ["O", 0.3128, 0.5141, 0.8603], ["O", 0.1559, 0.9488, 0.6931], ["O", 0.6013, 0.1934, 0.7437], ["O", 0.0532, 0.5389, 0.6936], ["Ta", 0.9965, 0.185, 0.9372], ["O", 0.0865, 0.437, 0.9217], ["O", 0.8142, 0.3687, 0.9067], ["O", 0.4042, 0.9806, 0.851], ["O", 0.337, 0.4709, 0.9107], ["O", 0.1967, 0.8135, 0.7402], ["O", 0.4819, 0.3968, 0.8303], ["O", 0.5447, 0.047, 0.8], ["Ta", 0.0064, 0.8473, 0.6614], ["O", 0.49, 0.547, 0.6459], ["Ta", 0.6496, 0.0844, 0.7662], ["Ta", 0.6347, 0.347, 0.9176], ["O", 0.0156, 0.4946, 0.6444], ["O", 0.7308, 0.3607, 0.6446], ["O", 0.8803, 0.2145, 0.9614], ["O", 0.1242, 0.937, 0.8767], ["O", 0.5014, 0.907, 0.7472], ["Ta", 0.6457, 0.5319, 0.8453], ["O", 0.0695, 0.512, 0.8691], ["O", 0.853, 0.8045, 0.9137], ["O", 0.6061, 0.6466, 0.8663], ["O", 0.4797, 0.6116, 0.7892], ["O", 0.7954, 0.6362, 0.9637], ["O", 0.8812, 0.9339, 0.8586], ["Ta", 0.8592, 0.431, 0.675], ["Ge", 0.7404, 0.6253, 0.7194], ["O", 0.7054, 0.829, 0.9645], ["O", 0.3152, 0.1467, 0.6458], ["Ge", 0.3353, 0.9829, 0.9464], ["O", 0.4916, 0.533, 0.9631], ["O", 0.6826, 0.4261, 0.8728], ["O", 0.8194, 0.1281, 0.6425], ["O", 0.1712, 0.3812, 0.7006], ["O", 0.1403, 0.1016, 0.7977], ["O", 0.0885, 0.4771, 0.8028], ["Ta", 0.1286, 0.632, 0.9332], ["O", 0.7861, 0.5167, 0.6966], ["Ta", 0.5332, 0.7005, 0.6697], ["Ta", 0.9372, 0.8225, 0.8784], ["Ta", 0.3459, 0.7808, 0.7263], ["O", 0.8, 0.2649, 0.7845], ["O", 0.0583, 0.2418, 0.7548], ["O", 0.6334, 0.6543, 0.6943], ["O", 0.355, 0.7413, 0.8148], ["O", 0.193, 0.812, 0.9591], ["O", 0.0005, 0.0463, 0.958], ["O", 0.9267, 0.1461, 0.8118], ["O", 0.1756, 0.8606, 0.6446], ["O", 0.2887, 0.6789, 0.9042], ["O", 0.3042, 0.1118, 0.9601], ["Ta", 0.4425, 0.668, 0.8868], ["Ta", 0.5173, 0.9075, 0.8287], ["O", 0.3061, 0.9482, 0.9102], ["O", 0.6597, 0.8268, 0.6429], ["Ta", 0.926, 0.322, 0.8143], ["Ta", 0.8596, 0.0916, 0.8668], ["O", 0.044, 0.002, 0.7443], ["O", 0.6336, 0.8609, 0.8075], ["Ta", 0.479, 0.2673, 0.7352], ["O", 0.6353, 0.9189, 0.6906], ["O", 0.7199, 0.6135, 0.8082], ["Ta", 0.3192, 0.2532, 0.8083], ["O", 0.293, 0.2346, 0.7261], ["O", 0.8448, 0.0925, 0.9067], ["O", 0.8736, 0.8779, 0.7916], ["O", 0.1672, 0.3758, 0.6448], ["O", 0.0055, 0.5397, 0.9624], ["O", 0.5572, 0.7178, 0.9187], ["O", 0.2615, 0.3818, 0.8014], ["Ta", 0.9686, 0.0621, 0.7797], ["O", 0.4735, 0.2069, 0.8987], ["O", 0.3525, 0.8829, 0.6943], ["Ta", 0.1848, 0.5156, 0.6702], ["Ta", 0.3321, 0.0576, 0.8747], ["O", 0.636, 0.3127, 0.9569], ["Ta", 0.7916, 0.0823, 0.6805], ["Ta", 0.3567, 0.0345, 0.67], ["O", 0.8842, 0.6791, 0.6432], ["Ta", 0.0509, 0.8476, 0.729], ["O", 0.5959, 0.4538, 0.7334], ["O", 0.7914, 0.04, 0.7598], ["O", 0.5218, 0.8327, 0.8657], ["O", 0.4579, 0.1747, 0.698], ["O", 0.332, 0.668, 0.6464], ["O", 0.289, 0.6181, 0.9607], ["Ta", 0.1177, 0.2176, 0.7197], ["O", 0.8048, 0.2531, 0.6933], ["O", 0.8983, 0.6816, 0.7426], ["O", 0.8441, 0.3923, 0.8399], ["O", 0.2754, 0.6212, 0.7559], ["Ta", 0.8967, 0.4987, 0.876], ["O", 0.6904, 0.7179, 0.747], ["O", 0.0041, 0.2737, 0.8567], ["Ta", 0.6974, 0.6933, 0.9396], ["O", 0.1857, 0.3294, 0.9612], ["O", 0.007, 0.652, 0.9061], ["O", 0.9553, 0.0946, 0.6968]]}, "definitions": "The barrier for holes is the channel's valence edge less the insulator's, and that for electrons is the insulator's conduction edge less the channel's. By our own rule, the glass's valence edge passes over one filled level for every 20 anions, which in oxides usually puts it 0.2 to 0.7 eV under the highest, and with nitrogen can put it further. Its conduction edge passes over up to as many empty levels that are spread over fewer than ten atoms.", "run_times": ["r²SCAN and HSE06 on the channel's crystal (4 atoms): 11 s on 16 vCPUs (Intel Xeon).", "melt, quench and vibrations of the glass with PET-MAD, 6 runs (100 atoms): 2,168 to 2,248 s each on 4 vCPUs (AMD EPYC).", "r²SCAN relaxation of the glass in the DFT code, 6 runs (100 atoms): 132 to 803 s each on 16 vCPUs (AMD EPYC, Intel Xeon).", "levels of the glass in the DFT code, once with HSE06 and twice with dielectric-dependent PBE0, 6 runs (100 atoms): 270 to 568 s each on 16 vCPUs (AMD EPYC, Intel Xeon).", "melt and quench of the insulator on the channel with PET-MAD, 10 runs (284 atoms): 1,130 to 1,879 s each on 16 vCPUs (AMD EPYC).", "r²SCAN relaxation of the stack in the DFT code, 10 runs (374 atoms): 393 to 1,088 s each on 16 vCPUs (AMD EPYC, Intel Xeon)."]}